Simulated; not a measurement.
{"series": "Gases splitting across Ge–Se in amorphous GeSe", "what_changes": "the gas", "about": "These values are gathered from the members' own records, and the series may have further members that aren't given here. A pair of members is compared in the methods that have both. The methods disagree on it if two put it in opposite orders, each by more than any stated margin, and it's otherwise too close to tell if one is within that margin. Signs are counted likewise. A percentage is null where the mean size is within the margin. Agreement between methods doesn't show that they're right.", "quantities": [{"quantity": "the lowest top over the free gas, in eV", "methods_and_checks": ["Plane-wave PAW DFT in VASP 6.6.1, at Γ, in periodic amorphous cells with no surface, which a learned potential quenched or annealed and DFT relaxed. The learned potential PET-MAD searched the bonds, and r²SCAN+rVV10 repeated a few. The other methods are single points at its structures. A molecule H–Y splits across a bond M–X, to give M–Y and X–H. It reacts, with no second one to help it, and energies have no zero-point term. A top is a path's highest saddle, and its barrier counts from the lowest minimum found before it, inside the film. A lowest value is among the few bonds that DFT repeated, and a typical one is a mean over about three near the potential's median. Energies over the free gas include the strain of making room in a cell of fixed volume, which a surface would spare, and which can outweigh the bonds' own energies in a dense film or for a large molecule. At a metal, Y usually ends among several cations, of which M is only one and needn't be the nearest, so a film's different bonds can give much the same products. In a silicate X may have no second Si, so that the reaction there cuts no bridge between two Si. These reactions missed our thin check against measurements: the lowest energies of reaction were about 1.1 eV (530%) too low, the measured ones lay between our lowest and typical ones, and one of three orders was wrong. In small molecules all four functionals put such tops about 0.2 eV (15%) under CCSD(T)'s, so their agreement doesn't bound the error. A typical value is also unsure by about 0.2 eV (11 to 27%), from the choice of bonds. In films with a metal, a harder search moved values by up to 0.4 eV (about half their size), and a large molecule's typical ones by far more."], "members": [{"member": "H₂", "note": "The path's stretches weren't all joined by saddles' own descents, so it may have a further hump.", "r²SCAN+rVV10": 0.85, "r²SCAN": 0.93, "rev-vdW-DF2": 0.91, "PBE0-D3(BJ)": 0.93}, {"member": "NH₃", "r²SCAN+rVV10": 1.04, "r²SCAN": 1.3, "rev-vdW-DF2": 0.95, "PBE0-D3(BJ)": 1.14}, {"member": "H₂O", "r²SCAN+rVV10": 0.43, "r²SCAN": 0.64, "rev-vdW-DF2": 0.4, "PBE0-D3(BJ)": 0.64}, {"member": "CH₃OH", "note": "The path's stretches weren't all joined by saddles' own descents, so it may have a further hump.", "r²SCAN+rVV10": 0.5, "r²SCAN": 0.9, "rev-vdW-DF2": 0.57, "PBE0-D3(BJ)": 0.54}, {"member": "HF", "note": "M and X stay bonded.", "r²SCAN+rVV10": 0.19, "r²SCAN": 0.35, "rev-vdW-DF2": 0.04, "PBE0-D3(BJ)": 0.42}, {"member": "HCl", "note": "Of the 6 bonds studied, the molecule splits at another bond first at 1. M and X stay bonded.", "r²SCAN+rVV10": 0.24, "r²SCAN": 0.52, "rev-vdW-DF2": 0.13, "PBE0-D3(BJ)": 0.3}], "agreement": {"margin": 0.1, "all methods": {"on_each_member's_sign": {"agree": 5, "disagree": 0, "too_close_to_tell": 1}, "on_each_pair's_order": {"agree": 11, "disagree": 1, "too_close_to_tell": 3}}, "r²SCAN against r²SCAN+rVV10": {"on_each_member's_sign": {"agree": 6, "disagree": 0}, "on_each_pair's_order": {"agree": 12, "disagree": 0, "too_close_to_tell": 3}, "mean_difference": 0.232, "mean_absolute_difference_as_percent_of_the_mean_size": 42.8, "mean_absolute_difference_in_changes_between_members_as_percent_of_their_mean_size": 32.7}, "rev-vdW-DF2 against r²SCAN+rVV10": {"on_each_member's_sign": {"agree": 5, "disagree": 0, "too_close_to_tell": 1}, "on_each_pair's_order": {"agree": 12, "disagree": 0, "too_close_to_tell": 3}, "mean_difference": -0.0417, "mean_absolute_difference_as_percent_of_the_mean_size": 15.7, "mean_absolute_difference_in_changes_between_members_as_percent_of_their_mean_size": 27.2}, "PBE0-D3(BJ) against r²SCAN+rVV10": {"on_each_member's_sign": {"agree": 6, "disagree": 0}, "on_each_pair's_order": {"agree": 13, "disagree": 0, "too_close_to_tell": 2}, "mean_difference": 0.12, "mean_absolute_difference_as_percent_of_the_mean_size": 22.2, "mean_absolute_difference_in_changes_between_members_as_percent_of_their_mean_size": 23.1}}}, {"quantity": "the barrier at the bond with the lowest top, in eV", "methods_and_checks": ["Plane-wave PAW DFT in VASP 6.6.1, at Γ, in periodic amorphous cells with no surface, which a learned potential quenched or annealed and DFT relaxed. The learned potential PET-MAD searched the bonds, and r²SCAN+rVV10 repeated a few. The other methods are single points at its structures. A molecule H–Y splits across a bond M–X, to give M–Y and X–H. It reacts, with no second one to help it, and energies have no zero-point term. A top is a path's highest saddle, and its barrier counts from the lowest minimum found before it, inside the film. A lowest value is among the few bonds that DFT repeated, and a typical one is a mean over about three near the potential's median. Energies over the free gas include the strain of making room in a cell of fixed volume, which a surface would spare, and which can outweigh the bonds' own energies in a dense film or for a large molecule. At a metal, Y usually ends among several cations, of which M is only one and needn't be the nearest, so a film's different bonds can give much the same products. In a silicate X may have no second Si, so that the reaction there cuts no bridge between two Si. These reactions missed our thin check against measurements: the lowest energies of reaction were about 1.1 eV (530%) too low, the measured ones lay between our lowest and typical ones, and one of three orders was wrong. In small molecules all four functionals put such tops about 0.2 eV (15%) under CCSD(T)'s, so their agreement doesn't bound the error. A typical value is also unsure by about 0.2 eV (11 to 27%), from the choice of bonds. In films with a metal, a harder search moved values by up to 0.4 eV (about half their size), and a large molecule's typical ones by far more."], "members": [{"member": "H₂", "note": "The path's stretches weren't all joined by saddles' own descents, so it may have a further hump.", "r²SCAN+rVV10": 0.83, "r²SCAN": 0.82, "rev-vdW-DF2": 0.87, "PBE0-D3(BJ)": 0.99}, {"member": "NH₃", "r²SCAN+rVV10": 1.4, "r²SCAN": 1.4, "rev-vdW-DF2": 1.36, "PBE0-D3(BJ)": 1.56}, {"member": "H₂O", "r²SCAN+rVV10": 0.68, "r²SCAN": 0.69, "rev-vdW-DF2": 0.53, "PBE0-D3(BJ)": 0.84}, {"member": "CH₃OH", "note": "The path's stretches weren't all joined by saddles' own descents, so it may have a further hump.", "r²SCAN+rVV10": 1.27, "r²SCAN": 1.29, "rev-vdW-DF2": 1.28, "PBE0-D3(BJ)": 1.32}, {"member": "HF", "note": "M and X stay bonded.", "r²SCAN+rVV10": 0.57, "r²SCAN": 0.57, "rev-vdW-DF2": 0.37, "PBE0-D3(BJ)": 0.69}, {"member": "HCl", "note": "Of the 6 bonds studied, the molecule splits at another bond first at 1. M and X stay bonded.", "r²SCAN+rVV10": 0.82, "r²SCAN": 0.82, "rev-vdW-DF2": 0.69, "PBE0-D3(BJ)": 0.91}], "agreement": {"margin": 0.1, "all methods": {"on_each_member's_sign": {"agree": 6, "disagree": 0}, "on_each_pair's_order": {"agree": 12, "disagree": 0, "too_close_to_tell": 3}}, "r²SCAN against r²SCAN+rVV10": {"on_each_member's_sign": {"agree": 6, "disagree": 0}, "on_each_pair's_order": {"agree": 14, "disagree": 0, "too_close_to_tell": 1}, "mean_difference": 0.00333, "mean_absolute_difference_as_percent_of_the_mean_size": 0.7, "mean_absolute_difference_in_changes_between_members_as_percent_of_their_mean_size": 3.0}, "rev-vdW-DF2 against r²SCAN+rVV10": {"on_each_member's_sign": {"agree": 6, "disagree": 0}, "on_each_pair's_order": {"agree": 13, "disagree": 0, "too_close_to_tell": 2}, "mean_difference": -0.0783, "mean_absolute_difference_as_percent_of_the_mean_size": 10.2, "mean_absolute_difference_in_changes_between_members_as_percent_of_their_mean_size": 29.8}, "PBE0-D3(BJ) against r²SCAN+rVV10": {"on_each_member's_sign": {"agree": 6, "disagree": 0}, "on_each_pair's_order": {"agree": 13, "disagree": 0, "too_close_to_tell": 2}, "mean_difference": 0.123, "mean_absolute_difference_as_percent_of_the_mean_size": 13.3, "mean_absolute_difference_in_changes_between_members_as_percent_of_their_mean_size": 13.5}}}, {"quantity": "the lowest energy of reaction, in eV", "methods_and_checks": ["Plane-wave PAW DFT in VASP 6.6.1, at Γ, in periodic amorphous cells with no surface, which a learned potential quenched or annealed and DFT relaxed. The learned potential PET-MAD searched the bonds, and r²SCAN+rVV10 repeated a few. The other methods are single points at its structures. A molecule H–Y splits across a bond M–X, to give M–Y and X–H. It reacts, with no second one to help it, and energies have no zero-point term. A top is a path's highest saddle, and its barrier counts from the lowest minimum found before it, inside the film. A lowest value is among the few bonds that DFT repeated, and a typical one is a mean over about three near the potential's median. Energies over the free gas include the strain of making room in a cell of fixed volume, which a surface would spare, and which can outweigh the bonds' own energies in a dense film or for a large molecule. At a metal, Y usually ends among several cations, of which M is only one and needn't be the nearest, so a film's different bonds can give much the same products. In a silicate X may have no second Si, so that the reaction there cuts no bridge between two Si. These reactions missed our thin check against measurements: the lowest energies of reaction were about 1.1 eV (530%) too low, the measured ones lay between our lowest and typical ones, and one of three orders was wrong. In small molecules all four functionals put such tops about 0.2 eV (15%) under CCSD(T)'s, so their agreement doesn't bound the error. A typical value is also unsure by about 0.2 eV (11 to 27%), from the choice of bonds. In films with a metal, a harder search moved values by up to 0.4 eV (about half their size), and a large molecule's typical ones by far more."], "members": [{"member": "H₂", "r²SCAN+rVV10": 0.09, "r²SCAN": 0.18, "rev-vdW-DF2": 0.22, "PBE0-D3(BJ)": 0.05}, {"member": "NH₃", "r²SCAN+rVV10": 0.42, "r²SCAN": 0.68, "rev-vdW-DF2": 0.43, "PBE0-D3(BJ)": 0.52}, {"member": "H₂O", "r²SCAN+rVV10": -0.11, "r²SCAN": 0.09, "rev-vdW-DF2": 0.03, "PBE0-D3(BJ)": 0.01}, {"member": "CH₃OH", "r²SCAN+rVV10": 0.41, "r²SCAN": 0.81, "rev-vdW-DF2": 0.46, "PBE0-D3(BJ)": 0.43}, {"member": "HF", "r²SCAN+rVV10": -0.28, "r²SCAN": -0.13, "rev-vdW-DF2": -0.11, "PBE0-D3(BJ)": -0.08}, {"member": "HCl", "r²SCAN+rVV10": -0.15, "r²SCAN": 0.14, "rev-vdW-DF2": -0.05, "PBE0-D3(BJ)": -0.22}], "agreement": {"margin": 0.1, "all methods": {"on_each_member's_sign": {"agree": 2, "disagree": 1, "too_close_to_tell": 3}, "on_each_pair's_order": {"agree": 9, "disagree": 1, "too_close_to_tell": 5}}, "r²SCAN against r²SCAN+rVV10": {"on_each_member's_sign": {"agree": 3, "disagree": 1, "too_close_to_tell": 2}, "on_each_pair's_order": {"agree": 11, "disagree": 0, "too_close_to_tell": 4}, "mean_difference": 0.232, "mean_absolute_difference_as_percent_of_the_mean_size": 95.2, "mean_absolute_difference_in_changes_between_members_as_percent_of_their_mean_size": 37.7}, "rev-vdW-DF2 against r²SCAN+rVV10": {"on_each_member's_sign": {"agree": 3, "disagree": 0, "too_close_to_tell": 3}, "on_each_pair's_order": {"agree": 12, "disagree": 0, "too_close_to_tell": 3}, "mean_difference": 0.1, "mean_absolute_difference_as_percent_of_the_mean_size": 41.1, "mean_absolute_difference_in_changes_between_members_as_percent_of_their_mean_size": 20.4}, "PBE0-D3(BJ) against r²SCAN+rVV10": {"on_each_member's_sign": {"agree": 3, "disagree": 0, "too_close_to_tell": 3}, "on_each_pair's_order": {"agree": 10, "disagree": 1, "too_close_to_tell": 4}, "mean_difference": 0.055, "mean_absolute_difference_as_percent_of_the_mean_size": 37.7, "mean_absolute_difference_in_changes_between_members_as_percent_of_their_mean_size": 35.5}}}, {"quantity": "a typical top over the free gas, in eV", "methods_and_checks": ["Plane-wave PAW DFT in VASP 6.6.1, at Γ, in periodic amorphous cells with no surface, which a learned potential quenched or annealed and DFT relaxed. The learned potential PET-MAD searched the bonds, and r²SCAN+rVV10 repeated a few. The other methods are single points at its structures. A molecule H–Y splits across a bond M–X, to give M–Y and X–H. It reacts, with no second one to help it, and energies have no zero-point term. A top is a path's highest saddle, and its barrier counts from the lowest minimum found before it, inside the film. A lowest value is among the few bonds that DFT repeated, and a typical one is a mean over about three near the potential's median. Energies over the free gas include the strain of making room in a cell of fixed volume, which a surface would spare, and which can outweigh the bonds' own energies in a dense film or for a large molecule. At a metal, Y usually ends among several cations, of which M is only one and needn't be the nearest, so a film's different bonds can give much the same products. In a silicate X may have no second Si, so that the reaction there cuts no bridge between two Si. These reactions missed our thin check against measurements: the lowest energies of reaction were about 1.1 eV (530%) too low, the measured ones lay between our lowest and typical ones, and one of three orders was wrong. In small molecules all four functionals put such tops about 0.2 eV (15%) under CCSD(T)'s, so their agreement doesn't bound the error. A typical value is also unsure by about 0.2 eV (11 to 27%), from the choice of bonds. In films with a metal, a harder search moved values by up to 0.4 eV (about half their size), and a large molecule's typical ones by far more."], "members": [{"member": "H₂", "note": "It's over 3 bonds. The potential found a path of this reaction's own at only 11 of 24 random bonds. M and X stay bonded at 1 of them. A doubt at one of them: With the gas taken from the path's start, the film relaxes to a form 0.46 eV over its first, so energies over the bare film may be too high by as much, and the barrier off by as much.", "r²SCAN+rVV10": 1.86, "r²SCAN": 1.96, "rev-vdW-DF2": 1.77, "PBE0-D3(BJ)": 1.87}, {"member": "NH₃", "note": "It's over 3 bonds. The potential found a path of this reaction's own at only 7 of 24 random bonds. M and X stay bonded at 1 of them. A doubt at one of them: The path's stretches weren't all joined by saddles' own descents, so it may have a further hump. A doubt at one of them: The path's stretches weren't all joined by saddles' own descents, so it may have a further hump. The path's own end is only 0.13 eV under its top, so the way on to the products' lowest form may pass higher.", "r²SCAN+rVV10": 1.68, "r²SCAN": 1.95, "rev-vdW-DF2": 1.6, "PBE0-D3(BJ)": 1.69}, {"member": "H₂O", "note": "It's over 2 bonds. The potential found a path of this reaction's own at only 13 of 24 random bonds.", "r²SCAN+rVV10": 1.48, "r²SCAN": 1.7, "rev-vdW-DF2": 1.44, "PBE0-D3(BJ)": 1.59}, {"member": "CH₃OH", "note": "It's over 3 bonds. The potential found a path of this reaction's own at only 6 of 24 random bonds. A doubt at one of them: The path's own end is only 0.19 eV under its top, so the way on to the products' lowest form may pass higher. A doubt at one of them: With the gas taken from the path's start, the film relaxes to a form 0.79 eV over its first, so energies over the bare film may be too high by as much, and the barrier off by as much.", "r²SCAN+rVV10": 2.3, "r²SCAN": 2.71, "rev-vdW-DF2": 2.2, "PBE0-D3(BJ)": 2.4}, {"member": "HF", "note": "It's over 3 bonds. The potential found a path of this reaction's own at only 15 of 24 random bonds. M and X stay bonded at 1 of them.", "r²SCAN+rVV10": 1.07, "r²SCAN": 1.22, "rev-vdW-DF2": 1.04, "PBE0-D3(BJ)": 1.29}, {"member": "HCl", "note": "It's over 3 bonds. The potential found a path of this reaction's own at only 6 of 24 random bonds. M and X stay bonded at 2 of them. A doubt at one of them: The path's stretches weren't all joined by saddles' own descents, so it may have a further hump.", "r²SCAN+rVV10": 1.01, "r²SCAN": 1.31, "rev-vdW-DF2": 0.84, "PBE0-D3(BJ)": 1.06}], "agreement": {"margin": 0.1, "all methods": {"on_each_member's_sign": {"agree": 6, "disagree": 0}, "on_each_pair's_order": {"agree": 12, "disagree": 0, "too_close_to_tell": 3}}, "r²SCAN against r²SCAN+rVV10": {"on_each_member's_sign": {"agree": 6, "disagree": 0}, "on_each_pair's_order": {"agree": 13, "disagree": 0, "too_close_to_tell": 2}, "mean_difference": 0.242, "mean_absolute_difference_as_percent_of_the_mean_size": 15.4, "mean_absolute_difference_in_changes_between_members_as_percent_of_their_mean_size": 22.7}, "rev-vdW-DF2 against r²SCAN+rVV10": {"on_each_member's_sign": {"agree": 6, "disagree": 0}, "on_each_pair's_order": {"agree": 14, "disagree": 0, "too_close_to_tell": 1}, "mean_difference": -0.085, "mean_absolute_difference_as_percent_of_the_mean_size": 5.4, "mean_absolute_difference_in_changes_between_members_as_percent_of_their_mean_size": 9.9}, "PBE0-D3(BJ) against r²SCAN+rVV10": {"on_each_member's_sign": {"agree": 6, "disagree": 0}, "on_each_pair's_order": {"agree": 13, "disagree": 0, "too_close_to_tell": 2}, "mean_difference": 0.0833, "mean_absolute_difference_as_percent_of_the_mean_size": 5.3, "mean_absolute_difference_in_changes_between_members_as_percent_of_their_mean_size": 15.5}}}, {"quantity": "a typical barrier, in eV", "methods_and_checks": ["Plane-wave PAW DFT in VASP 6.6.1, at Γ, in periodic amorphous cells with no surface, which a learned potential quenched or annealed and DFT relaxed. The learned potential PET-MAD searched the bonds, and r²SCAN+rVV10 repeated a few. The other methods are single points at its structures. A molecule H–Y splits across a bond M–X, to give M–Y and X–H. It reacts, with no second one to help it, and energies have no zero-point term. A top is a path's highest saddle, and its barrier counts from the lowest minimum found before it, inside the film. A lowest value is among the few bonds that DFT repeated, and a typical one is a mean over about three near the potential's median. Energies over the free gas include the strain of making room in a cell of fixed volume, which a surface would spare, and which can outweigh the bonds' own energies in a dense film or for a large molecule. At a metal, Y usually ends among several cations, of which M is only one and needn't be the nearest, so a film's different bonds can give much the same products. In a silicate X may have no second Si, so that the reaction there cuts no bridge between two Si. These reactions missed our thin check against measurements: the lowest energies of reaction were about 1.1 eV (530%) too low, the measured ones lay between our lowest and typical ones, and one of three orders was wrong. In small molecules all four functionals put such tops about 0.2 eV (15%) under CCSD(T)'s, so their agreement doesn't bound the error. A typical value is also unsure by about 0.2 eV (11 to 27%), from the choice of bonds. In films with a metal, a harder search moved values by up to 0.4 eV (about half their size), and a large molecule's typical ones by far more."], "members": [{"member": "H₂", "note": "It's over 3 bonds. The potential found a path of this reaction's own at only 11 of 24 random bonds. M and X stay bonded at 1 of them. A doubt at one of them: With the gas taken from the path's start, the film relaxes to a form 0.46 eV over its first, so energies over the bare film may be too high by as much, and the barrier off by as much.", "r²SCAN+rVV10": 1.56, "r²SCAN": 1.57, "rev-vdW-DF2": 1.47, "PBE0-D3(BJ)": 1.66}, {"member": "NH₃", "note": "It's over 3 bonds. The potential found a path of this reaction's own at only 7 of 24 random bonds. M and X stay bonded at 1 of them. A doubt at one of them: The path's stretches weren't all joined by saddles' own descents, so it may have a further hump. A doubt at one of them: The path's stretches weren't all joined by saddles' own descents, so it may have a further hump. The path's own end is only 0.13 eV under its top, so the way on to the products' lowest form may pass higher.", "r²SCAN+rVV10": 1.78, "r²SCAN": 1.78, "rev-vdW-DF2": 1.67, "PBE0-D3(BJ)": 1.93}, {"member": "H₂O", "note": "It's over 2 bonds. The potential found a path of this reaction's own at only 13 of 24 random bonds.", "r²SCAN+rVV10": 1.43, "r²SCAN": 1.44, "rev-vdW-DF2": 1.32, "PBE0-D3(BJ)": 1.5}, {"member": "CH₃OH", "note": "It's over 3 bonds. The potential found a path of this reaction's own at only 6 of 24 random bonds. A doubt at one of them: The path's own end is only 0.19 eV under its top, so the way on to the products' lowest form may pass higher. A doubt at one of them: With the gas taken from the path's start, the film relaxes to a form 0.79 eV over its first, so energies over the bare film may be too high by as much, and the barrier off by as much.", "r²SCAN+rVV10": 2.2, "r²SCAN": 2.21, "rev-vdW-DF2": 2.09, "PBE0-D3(BJ)": 2.28}, {"member": "HF", "note": "It's over 3 bonds. The potential found a path of this reaction's own at only 15 of 24 random bonds. M and X stay bonded at 1 of them.", "r²SCAN+rVV10": 1.2, "r²SCAN": 1.22, "rev-vdW-DF2": 1.07, "PBE0-D3(BJ)": 1.34}, {"member": "HCl", "note": "It's over 3 bonds. The potential found a path of this reaction's own at only 6 of 24 random bonds. M and X stay bonded at 2 of them. A doubt at one of them: The path's stretches weren't all joined by saddles' own descents, so it may have a further hump.", "r²SCAN+rVV10": 0.86, "r²SCAN": 0.87, "rev-vdW-DF2": 0.68, "PBE0-D3(BJ)": 1.0}], "agreement": {"margin": 0.1, "all methods": {"on_each_member's_sign": {"agree": 6, "disagree": 0}, "on_each_pair's_order": {"agree": 15, "disagree": 0}}, "r²SCAN against r²SCAN+rVV10": {"on_each_member's_sign": {"agree": 6, "disagree": 0}, "on_each_pair's_order": {"agree": 15, "disagree": 0}, "mean_difference": 0.01, "mean_absolute_difference_as_percent_of_the_mean_size": 0.7, "mean_absolute_difference_in_changes_between_members_as_percent_of_their_mean_size": 1.2}, "rev-vdW-DF2 against r²SCAN+rVV10": {"on_each_member's_sign": {"agree": 6, "disagree": 0}, "on_each_pair's_order": {"agree": 15, "disagree": 0}, "mean_difference": -0.122, "mean_absolute_difference_as_percent_of_the_mean_size": 8.1, "mean_absolute_difference_in_changes_between_members_as_percent_of_their_mean_size": 6.0}, "PBE0-D3(BJ) against r²SCAN+rVV10": {"on_each_member's_sign": {"agree": 6, "disagree": 0}, "on_each_pair's_order": {"agree": 15, "disagree": 0}, "mean_difference": 0.113, "mean_absolute_difference_as_percent_of_the_mean_size": 7.5, "mean_absolute_difference_in_changes_between_members_as_percent_of_their_mean_size": 7.2}}}, {"quantity": "a typical energy of reaction, in eV", "methods_and_checks": ["Plane-wave PAW DFT in VASP 6.6.1, at Γ, in periodic amorphous cells with no surface, which a learned potential quenched or annealed and DFT relaxed. The learned potential PET-MAD searched the bonds, and r²SCAN+rVV10 repeated a few. The other methods are single points at its structures. A molecule H–Y splits across a bond M–X, to give M–Y and X–H. It reacts, with no second one to help it, and energies have no zero-point term. A top is a path's highest saddle, and its barrier counts from the lowest minimum found before it, inside the film. A lowest value is among the few bonds that DFT repeated, and a typical one is a mean over about three near the potential's median. Energies over the free gas include the strain of making room in a cell of fixed volume, which a surface would spare, and which can outweigh the bonds' own energies in a dense film or for a large molecule. At a metal, Y usually ends among several cations, of which M is only one and needn't be the nearest, so a film's different bonds can give much the same products. In a silicate X may have no second Si, so that the reaction there cuts no bridge between two Si. These reactions missed our thin check against measurements: the lowest energies of reaction were about 1.1 eV (530%) too low, the measured ones lay between our lowest and typical ones, and one of three orders was wrong. In small molecules all four functionals put such tops about 0.2 eV (15%) under CCSD(T)'s, so their agreement doesn't bound the error. A typical value is also unsure by about 0.2 eV (11 to 27%), from the choice of bonds. In films with a metal, a harder search moved values by up to 0.4 eV (about half their size), and a large molecule's typical ones by far more."], "members": [{"member": "H₂", "note": "It's over 3 bonds. The potential found a path of this reaction's own at only 11 of 24 random bonds. M and X stay bonded at 1 of them. A doubt at one of them: With the gas taken from the path's start, the film relaxes to a form 0.46 eV over its first, so energies over the bare film may be too high by as much, and the barrier off by as much.", "r²SCAN+rVV10": 1.19, "r²SCAN": 1.29, "rev-vdW-DF2": 1.2, "PBE0-D3(BJ)": 1.15}, {"member": "NH₃", "note": "It's over 3 bonds. The potential found a path of this reaction's own at only 7 of 24 random bonds. M and X stay bonded at 1 of them.", "r²SCAN+rVV10": 1.26, "r²SCAN": 1.53, "rev-vdW-DF2": 1.15, "PBE0-D3(BJ)": 1.25}, {"member": "H₂O", "note": "It's over 2 bonds. The potential found a path of this reaction's own at only 13 of 24 random bonds.", "r²SCAN+rVV10": 0.97, "r²SCAN": 1.19, "rev-vdW-DF2": 0.92, "PBE0-D3(BJ)": 1.07}, {"member": "CH₃OH", "note": "It's over 3 bonds. The potential found a path of this reaction's own at only 6 of 24 random bonds. A doubt at one of them: With the gas taken from the path's start, the film relaxes to a form 0.79 eV over its first, so energies over the bare film may be too high by as much, and the barrier off by as much.", "r²SCAN+rVV10": 1.59, "r²SCAN": 2.0, "rev-vdW-DF2": 1.52, "PBE0-D3(BJ)": 1.63}, {"member": "HF", "note": "It's over 3 bonds. The potential found a path of this reaction's own at only 15 of 24 random bonds. M and X stay bonded at 1 of them.", "r²SCAN+rVV10": 0.57, "r²SCAN": 0.72, "rev-vdW-DF2": 0.59, "PBE0-D3(BJ)": 0.76}, {"member": "HCl", "note": "It's over 3 bonds. The potential found a path of this reaction's own at only 6 of 24 random bonds. M and X stay bonded at 2 of them.", "r²SCAN+rVV10": 0.82, "r²SCAN": 1.12, "rev-vdW-DF2": 0.71, "PBE0-D3(BJ)": 0.82}], "agreement": {"margin": 0.1, "all methods": {"on_each_member's_sign": {"agree": 6, "disagree": 0}, "on_each_pair's_order": {"agree": 11, "disagree": 0, "too_close_to_tell": 4}}, "r²SCAN against r²SCAN+rVV10": {"on_each_member's_sign": {"agree": 6, "disagree": 0}, "on_each_pair's_order": {"agree": 12, "disagree": 0, "too_close_to_tell": 3}, "mean_difference": 0.242, "mean_absolute_difference_as_percent_of_the_mean_size": 22.7, "mean_absolute_difference_in_changes_between_members_as_percent_of_their_mean_size": 30.9}, "rev-vdW-DF2 against r²SCAN+rVV10": {"on_each_member's_sign": {"agree": 6, "disagree": 0}, "on_each_pair's_order": {"agree": 14, "disagree": 0, "too_close_to_tell": 1}, "mean_difference": -0.0517, "mean_absolute_difference_as_percent_of_the_mean_size": 5.8, "mean_absolute_difference_in_changes_between_members_as_percent_of_their_mean_size": 15.5}, "PBE0-D3(BJ) against r²SCAN+rVV10": {"on_each_member's_sign": {"agree": 6, "disagree": 0}, "on_each_pair's_order": {"agree": 12, "disagree": 0, "too_close_to_tell": 3}, "mean_difference": 0.0467, "mean_absolute_difference_as_percent_of_the_mean_size": 5.9, "mean_absolute_difference_in_changes_between_members_as_percent_of_their_mean_size": 22.9}}}]}